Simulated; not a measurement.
{"formula": "Y2CuO4", "space_group": "I4/mmm", "property": "magnetic ground state among collinear orders", "method": {"name": "r²SCAN", "program": "dft", "known_error": "On insulators without a U in our tests, it told rightly whether a magnet has a net moment or is an antiferromagnet in 124 of 135, missed measured ordered moments by 0.4 μB on average, and gave an order to 9 of 22 that really have none. Its competing phases and elements may have used one too. Put on one zero, their energies agreed within 0.13 meV per atom in nine of ten, but about one magnetic run in fifty ended in another state."}, "notes": ["The moments are spins alone, and a site's is that within a sphere whose radius is about 0.4 of its atom's shortest bond."], "caution": "Some of these results are doubtful; see the notes after them.", "structure": {"cell": {"a": 3.845, "c": 11.627}, "sites": [["Y", "4e", 0, 0, 0.3488], ["Cu", "2a", 0, 0, 0], ["O", "4c", 0, 0.5, 0], ["O", "4d", 0, 0.5, 0.25]], "relaxed_in": "r²SCAN", "starting_structure": "a calculated one from the Open Quantum Materials Database"}, "values": {"magnetic_order": "antiferromagnetic", "kind_of_order_is_decided_in_this_method": true, "net_moment_μB_per_formula_unit": 0.0, "site_moments_μB": {"Cu": [0.48, -0.48]}, "list_of_orders": [{"order": "the ground state's order (spins opposed in all of the Cu–Cu pairs at 3.84 Å)", "energy_meV_per_magnetic_atom": -42}, {"order": "parallel spins (0.1 μB on Cu)", "energy_meV_per_magnetic_atom": 0}]}, "ground_state": {"method": "r²SCAN", "program": "dft", "energy_above_hull_meV_per_atom": 31}, "notes_on_the_results": {"notes": ["By their coarse meshes of k-points, the list's energies can be several meV off.", "Another structure of this formula, one from the Materials Project in space group Cmce, lies 11 meV per atom below the crystal.", "Spins are opposed in all of the Cu–Cu pairs at 3.85 Å and in none at 5.44 Å. The spins form alternating (110) layers, 2.7 Å apart. The pairs that O bridges at over 140° are Cu–O–Cu at 3.85 Å (180°), all opposed.", "This is the lowest state found from seven collinear starts. The list's distances and energies, per Cu, are from rougher runs with fewer k-points, on the structure relaxed from parallel spins. With the two compared states relaxed and with the full k-points, this state lies 49 meV per Cu below the state without moments. In the list, the state at 0 is a metal.", "Without a U, the gap in r²SCAN of a compound with moments on an open d shell can be several times too narrow."]}}